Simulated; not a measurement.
{"material": "A free film of cubic (fluorite, Fm-3m) CeO2 with (100) faces, 4 layers of cations thick, at its crystal's own lattice, bare", "series": ["A free film of cubic (fluorite, Fm-3m) CeO2 with (100) faces, at its crystal's own lattice, bare. What changes is the thickness."], "method": "Plane-wave PAW DFT in VASP 6.6.1, with static nuclei and a 600 eV cutoff, on a neutral periodic film of Ce8O16 with 14 Å of vacuum and a dipole correction. It was cut from the crystal's r²SCAN+rVV10 structure (indexed on a cell of 5.427, 5.427 and 5.427 Å at 90.0°, 90.0° and 90.0°), with a face of 5.427 × 5.427 Å at 90.0°. Energies are on a 2×2 k-mesh that is shifted off Γ. Levels are on a 2×2 one with Γ, which can miss a band's edge, and so are HSE06's energies, as differences from r²SCAN+rVV10's. One-shot HSE06 is HSE06's energy and levels on r²SCAN+rVV10's orbitals, without self-consistency. There is no vibrational energy, substrate or electrode. The learned potential PET-MAD, with an electrostatic term of ours, relaxed 184 arrangements of a face on 1 cut between the layers of cations, with the inside held, and then 34 whole films. It also relaxed 4 starts made from the forms that like films take at another thickness or strain, in a smaller cell or in a like compound. With steps from PET-MAD, r²SCAN+rVV10 relaxed 4 structures, and this is the lowest that keeps the phase. The others ended +0.25, +0.30 and +0.36 eV from it. No larger cell was searched, and no other phase unless this film or a like one fell into it. Every atom was free, with no symmetry. The other functionals' values are single points on that structure and on its crystal's. By our own marks, a film keeps its phase if at most a twentieth of its middle layers' bonds break, as few are new, and as vectors they lie within 0.35 Å of the crystal's on average. A bond that moves by over 1.2 Å counts as broken.", "known_errors": ["r²SCAN+rVV10's bare surface energies, as means over Wulff shapes, against 17 measured on oxides, nearly all by calorimetry on powders: 28% off on average (our mark is 25%), and 7 are too large in size; the changes between them are 79% off (mark 50%), and 37 of 49 go the right way. This missed our marks. The measurements disagree too: monoclinic ZrO2 has 3.45 J/m² by its heat of solution (Radha et al., 2009), and 1.93 by that of adsorbing water (Drazin and Castro, 2015).", "r²SCAN+rVV10's shifts of the outer atoms, against 18 from diffraction on TiO2, Al2O3, MgO and ZnO: 64% off on average (our mark is 40%), and 12 are too large in size; 16 of 18 have the right sign. This missed our marks.", "The crystals' ionisation energies in HSE06, one-shot or self-consistent, against 9 from photoemission on oxides and GaN: 7% off on average (our mark is 10%), and 3 are too large in size; the changes between them are 71% off (mark 50%), and 24 of 27 go the right way. This missed our marks.", "A search with twice the effort, from another seed, found a lower form, by over 0.02 J/m², in 0 of 40 bare films that keep their phase. The largest gain was 0.00 J/m², or 0% of their mean surface energy.", "The records give the forms so found, but a film with no such start may have missed as much.", "In PBEsol, Quantum ESPRESSO's energies for each area differ from VASP's by 1.1% on average, in 82 of our bare films.", "On average over the 20 of our bare CeO2 films that had both, one-shot HSE06 differs from self-consistent HSE06 by 1.1% in the energy for each area, -0.05 eV (-0.7%) in the ionisation energy and +1.02 eV (+32.1%) in the gap."], "thickness_at_the_crystal's_density_nm": 1.09, "r²SCAN+rVV10_phase": "Of the 48 bonds that its middle has as cut, it has broken 0, and it has made 0 new. As vectors they lie 0.22 Å from the crystal's. The coordination there is 7.3. So it keeps its phase.", "energies": {"about": "The film's energy over that of its crystal, for the area of its two faces, so it's their mean.", "surface_energy_J_per_m2": {"r²SCAN+rVV10": 1.885, "r²SCAN": 1.642, "PBEsol": 1.61, "LDA": 1.885, "one-shot HSE06": 1.463, "HSE06": 1.485, "spread_as_percent_of_the_main_value": 22}, "the_compound's_usual_phase": "cubic (fluorite, Fm-3m)", "the_film's_energy_over_that_phase's_crystal_meV_per_cation": {"r²SCAN+rVV10": 866.4, "r²SCAN": 754.5, "PBEsol": 740.0, "LDA": 866.2, "one-shot HSE06": 672.3, "HSE06": 682.2}}, "r²SCAN+rVV10_stress": {"about": "The film's stress beyond its crystal's, as the mean of its two faces. It's positive where a face would shrink, and x is along the cell's first axis.", "surface_stress_N_per_m": {"xx": 1.17, "yy": 1.17, "xy": 4.07}}, "levels_eV": {"the_top's_vacuum_over_the_bottom's": {"r²SCAN+rVV10": -0.01, "r²SCAN": -0.01, "PBEsol": -0.01, "LDA": -0.01, "HSE06": -0.01}, "about_the_edges": "Against the vacuum beside each face. The film's own edges are its last filled and first empty levels, wherever in the film they lie. The crystal's edges are those of the bulk, placed by the mean potential at the middle layers' cations, so they leave out surface states and confinement.", "the_film's_own_edges": {"r²SCAN+rVV10": {"top": {"ionisation_energy": 7.12, "electron_affinity": 5.24}, "bottom": {"ionisation_energy": 7.13, "electron_affinity": 5.24}, "gap": 1.89}, "one-shot HSE06": {"top": {"ionisation_energy": 7.69, "electron_affinity": 3.5}, "bottom": {"ionisation_energy": 7.7, "electron_affinity": 3.5}, "gap": 4.19}, "HSE06": {"top": {"ionisation_energy": 7.8, "electron_affinity": 4.61}, "bottom": {"ionisation_energy": 7.81, "electron_affinity": 4.62}, "gap": 3.19}}, "the_crystal's_edges": {"r²SCAN+rVV10": {"top": {"ionisation_energy": 7.53, "electron_affinity": 5.34}, "bottom": {"ionisation_energy": 7.54, "electron_affinity": 5.35}, "gap": 2.19}, "one-shot HSE06": {"top": {"ionisation_energy": 8.09, "electron_affinity": 3.63}, "bottom": {"ionisation_energy": 8.09, "electron_affinity": 3.64}, "gap": 4.46}, "HSE06": {"top": {"ionisation_energy": 8.25, "electron_affinity": 4.75}, "bottom": {"ionisation_energy": 8.26, "electron_affinity": 4.76}, "gap": 3.51}}}, "r²SCAN+rVV10_structure": {"about": "Coordinations are Hoppe's effective ones, with their weighted bond lengths. An anion's charge is Bader's, with its hydrogens'. A face's anions are those down to 1.2 Å under its outer layer of cations.", "space_group_within_0.05_A": "Pmmn", "its_cut_leaves_two_like_faces": true, "the_crystal": {"coordination": 8.0, "bond_A": 2.35, "bader_charge_e": 2.38, "anions": ["8 O on 4 cations at 2.35 Å, -1.19 e"]}, "layers_of_cations_from_the_top": {"coordination": [5.2, 7.3, 7.3, 5.2], "bond_A": [2.239, 2.327, 2.327, 2.239], "bader_charge_e": [2.33, 2.38, 2.38, 2.33]}, "spacings_between_them_A": [2.752, 2.735, 2.752], "their_changes_from_the_crystal's_percent": [1.4, 0.8, 1.4], "each_face's_anions_and_any_foreign_ones_inside": {"top": ["2 O on 2 cations at 2.17 Å, -1.12 e", "2 O on 4 cations at 2.37 Å, -1.22 e"], "bottom": ["2 O on 2 cations at 2.17 Å, -1.12 e", "2 O on 4 cations at 2.37 Å, -1.22 e"]}, "cell_A": [[5.427, 0.0, 0.0], [0.0, 5.427, 0.0], [0.0, 0.0, 24.3]], "fractional_positions": {"O": "0.7498 0.2495 0.7111; 0.2498 0.7495 0.7111; 0.2498 0.2492 0.6234; 0.7496 0.7493 0.6234; 0.7498 0.2493 0.6034; 0.2496 0.7492 0.6034; 0.2497 0.2493 0.5072; 0.7498 0.7493 0.5072; 0.7497 0.2493 0.4928; 0.2498 0.7493 0.4928; 0.2499 0.2493 0.3966; 0.7497 0.7492 0.3966; 0.7499 0.2492 0.3766; 0.2497 0.7494 0.3766; 0.7497 0.7490 0.2889; 0.2499 0.2491 0.2889", "Ce": "0.9997 0.4992 0.6695; 0.4997 0.9992 0.6695; 0.4997 0.4993 0.5563; 0.9997 0.9993 0.5563; 0.4998 0.9993 0.4437; 0.9997 0.4993 0.4437; 0.9999 0.9993 0.3305; 0.4999 0.4994 0.3305"}}, "run_times": ["a crystal's r²SCAN+rVV10 relaxation in VASP, with steps from PET-MAD (12 atoms): 352 s on 16 vCPUs (AMD EPYC).", "a search of the faces with the learned potential PET-MAD, 2 runs (24 atoms): 162 to 195 s each on 16 vCPUs (AMD EPYC).", "a film's r²SCAN+rVV10 relaxation in VASP, with steps from PET-MAD, 5 runs (24 atoms): 383 to 1,776 s each on 16 vCPUs (AMD EPYC, Intel Xeon).", "relaxations with the learned potential PET-MAD (24 atoms): 28 s on 8 vCPUs (AMD EPYC).", "a film's single points in VASP, in r²SCAN+rVV10, r²SCAN, PBEsol and the LDA, with Bader's charges by critic2 (24 atoms): 504 s on 16 vCPUs (AMD EPYC).", "a film's one-shot HSE06 single point in VASP, after one in r²SCAN+rVV10 (24 atoms): 308 s on 16 vCPUs (Intel Xeon).", "a film's HSE06 single point in VASP, after one in r²SCAN+rVV10 (24 atoms): 1,536 s on 16 vCPUs (AMD EPYC).", "a crystal's single points in VASP, in r²SCAN+rVV10, r²SCAN, PBEsol and the LDA, with Bader's charges by critic2 (12 atoms): 243 s on 8 vCPUs (AMD EPYC).", "a crystal's one-shot HSE06 single point in VASP, after one in r²SCAN+rVV10, 2 runs (12 atoms): 156 to 158 s each on 8 vCPUs (AMD EPYC).", "a crystal's HSE06 single point in VASP, after one in r²SCAN+rVV10 (12 atoms): 1,001 s on 16 vCPUs (AMD EPYC).", "a crystal's single points in VASP, in r²SCAN+rVV10, r²SCAN, PBEsol and the LDA, with Bader's charges by critic2 (12 atoms): 230 s on 16 vCPUs (AMD EPYC).", "a crystal's HSE06 single point in VASP, after one in r²SCAN+rVV10 (12 atoms): 1,043 s on 32 vCPUs (AMD EPYC)."]}